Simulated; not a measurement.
{"material": "P-3m1 Ta₂C(01-11) on C2/m TaSb₂(20-1)", "family": "joints between two conductors", "design": {"substrate": "TaSb2", "film": "Ta2C", "fit": 1}, "method": "One abrupt interface between two stoichiometric slabs in vacuum, at 0 K, with the film strained to the substrate. Indices are on the axes of each space group's standard setting. Each crystal was relaxed beforehand in r²SCAN+rVV10 in VASP. The learned potential PET-MAD ranked its faces and endings, and with D3 chose the arrangement, and but for magnetic metals and some other magnets set the film's thinning and inner displacements and each slab's far face, which DFT holds as they are. r²SCAN+rVV10 in our DFT code (PAW, 480 eV, dipole correction) relaxed up to 6 Å on each side of the interface, and the same atoms of each slab alone, for up to three pairs of endings. The values are those of the pair with the highest work of separation less the cost of its two cuts, which is the potential's less what the bare slabs gain in DFT.", "check_against_measurements": {"summary": "The works were compared with published values for 30 pairs. The 6 pairs of solid elements, whose values rest on estimated surface energies, were 0.27 J/m² off (root mean square), but the 24 of a metal on a carbide, nitride or boride, mostly measured as liquid drops and then raised by 28% (the median by which the solid metals' calculated surface energies exceed their liquids' measured surface tensions), were 1.3 J/m² too high on average, and their differences hardly beat predicting none (1.15 against 1.26 J/m²). The work functions of 41 faces, nearly all of elements, were 0.31 eV off, and 0.11 eV too low on average. Works between other compounds, and the distance, are unchecked. About a fifth of the library was added after this comparison: most of its magnets, ordered alloys and semimetals, every crystal of over 24 atoms, and those with Pr, Nd or a noble gas.", "properties": {"work of separation": {"bar": "missed, with an error in a change of 1.18 J/m², against a bar of 0.45 and 1.44 for predicting no change", "least_change_taken_as_resolved": "1.45 J/m²"}, "contact potential": {"bar": "missed, with an error in a change of 0.41 eV, against a bar of 0.30 and 0.82 for predicting no change", "least_change_taken_as_resolved": "0.45 eV"}}}, "warnings": ["Nothing tests how far the two crystals would react in time, or whether this interface could be grown. Other faces, endings or oxygen contents can give very different values."], "caution": "Some of these results are doubtful; see the notes after them.", "substrate": {"formula": "TaSb2", "space_group": "C2/m", "lattice_lengths_A": [10.245, 3.672, 8.328], "face": "(20-1)", "cells_in_the_ending": 1, "outer_planes_before_relaxing": "Sb, Sb at 0.3 Å, Ta at 1.0 Å, Ta at 2.1 Å", "on_the_relaxed_bare_face": "each element's outermost atom lies at a depth of 0.0 Å for Sb and 1.1 Å for Ta", "bare_work_function_eV": 4.87}, "film": {"formula": "Ta2C", "space_group": "P-3m1", "lattice_lengths_A": [3.103, 3.103, 4.935], "face": "(01-11)", "cells_in_the_ending": 1, "outer_planes_before_relaxing": "TaC, Ta at 0.4 Å, TaC at 2.5 Å, Ta at 2.7 Å", "on_the_relaxed_bare_face": "each element's outermost atom lies at a depth of 0.0 Å for C and 0.1 Å for Ta", "note": "The lattice lengths are the unstrained crystal's, and the bare levels the strained film's.", "bare_work_function_eV": 4.56}, "fit": "3 cells of Ta₂C(01-11) on 2 of TaSb₂(20-1), with [1-101] along [010], in 53.1 Å² and 81 atoms; the film is strained by +4.1% and −2.4% in the plane and −0.7% along its normal", "values": {"work_of_separation_J_per_m2": 2.41, "shortest_distance_across_A": 2.66, "contact_potential_eV": -0.31}, "standard_errors": {}, "definitions": {"work_of_separation_J_per_m2": "The energy to part the interface into two relaxed slabs, with the film still strained.", "shortest_distance_across_A": "The shortest distance between an atom of the substrate and one of the film.", "contact_potential_eV": "The film's work function less the substrate's, on the bare faces that join."}, "search": ["the learned potential PET-MAD, with D3's dispersion, relaxed 32 placings, and has a work of separation of 2.60 J/m² for this one", "TaSb₂ ends, before relaxing and in one cell of its face, in Sb, Sb at 0.3 Å, Ta at 1.0 Å, Ta at 2.1 Å", "Ta₂C ends, before relaxing and in one cell of its face, in TaC, Ta at 0.4 Å, TaC at 2.5 Å, Ta at 2.7 Å"], "other_endings": [], "bonding": "shortest distance across 2.66 Å (C–Sb, the film's atom first); contacts within 1.17 times their covalent radii and 0.7 Å of both atoms' shortest: Ta–Sb 18.8 per nm² at 2.74–3.11 Å, Ta–Ta 3.8 per nm² at 3.37–3.54 Å", "structure": {"cell_A": [[-7.344, 0.0, 0.0], [-1.836, -7.234, 0.0], [0.0, 0.0, 38.4]], "symbols": "Sb Sb Ta Ta Sb Sb Sb Sb Ta Ta Sb Sb Sb Sb Ta Ta Sb Sb Sb Sb Ta Ta Sb Sb Sb Sb Ta Ta Sb Sb Sb Sb Ta Ta Sb Sb Ta C Ta Ta C Ta Ta C Ta Ta C Ta Ta C Ta Ta C Ta Ta C Ta Ta C Ta Ta C Ta Ta C Ta Ta C Ta Ta C Ta Ta C Ta Ta C Ta Ta C Ta", "substrate_atoms": 36, "positions_from_the_learned_potential_A": [[-5.51, -0.73, 6.76], [-5.51, -4.78, 7.01], [-3.68, -2.67, 7.88], [-5.51, -7.08, 8.94], [-3.68, -5.0, 9.49], [-5.51, -1.88, 9.91], [-3.67, -0.03, 11.85], [-3.67, -4.15, 12.18], [-5.51, -2.08, 12.81], [-3.67, -6.43, 13.96], [-5.51, -4.35, 14.6], [-3.67, -1.25, 14.92], [-3.66, -6.6, 16.88], [-5.49, -3.55, 17.23], [-3.67, -1.48, 17.84], [-5.57, -5.79, 18.96], [-3.66, -3.79, 19.88], [-5.55, -0.8, 19.84], [-1.84, -0.73, 6.76], [-1.84, -4.78, 7.01], [-7.35, -2.67, 7.88], [-1.84, -7.08, 8.94], [-7.35, -5.0, 9.49], [-1.84, -1.88, 9.91], [-7.34, -0.03, 11.85], [-7.34, -4.15, 12.18], [-1.84, -2.08, 12.81], [-7.34, -6.43, 13.96], [-1.84, -4.35, 14.6], [-7.34, -1.25, 14.92], [-7.35, -6.62, 16.9], [-1.82, -3.57, 17.3], [-7.35, -1.45, 17.78], [-1.75, -5.8, 19.18], [-7.29, -3.68, 19.74], [-1.83, -0.56, 19.73], [-0.46, -1.27, 31.57], [-6.24, -5.79, 31.64], [-4.7, -0.67, 31.34], [-6.13, -5.68, 29.32], [-4.63, -0.61, 29.23], [-6.81, -0.36, 29.06], [-4.45, -0.45, 27.04], [-6.61, -0.23, 26.87], [-6.94, -2.41, 26.7], [-6.43, -0.09, 24.68], [-6.77, -2.27, 24.51], [-5.27, -6.86, 24.39], [-6.67, -2.18, 22.37], [-6.97, -4.32, 22.27], [-7.24, -6.4, 22.05], [-5.97, -3.68, 31.57], [-2.57, -0.96, 31.64], [-2.86, -3.09, 31.34], [-2.46, -0.86, 29.32], [-2.79, -3.02, 29.23], [-4.97, -2.77, 29.06], [-2.61, -2.87, 27.04], [-4.77, -2.64, 26.87], [-5.11, -4.82, 26.7], [-4.58, -2.5, 24.66], [-4.94, -4.68, 24.52], [-1.6, -2.02, 24.39], [-4.86, -4.61, 22.37], [-5.13, -6.71, 22.18], [-3.53, -1.62, 21.97], [-4.13, -6.09, 31.57], [-8.08, -3.38, 31.64], [-8.37, -5.5, 31.34], [-7.97, -3.27, 29.32], [-8.3, -5.43, 29.23], [-3.13, -5.19, 29.06], [-8.12, -5.28, 27.04], [-2.94, -5.05, 26.87], [-1.43, -0.0, 26.7], [-2.76, -4.92, 24.68], [-3.1, -7.09, 24.51], [-7.11, -4.44, 24.43], [-2.97, -6.98, 22.35], [-1.43, -1.93, 22.21], [-1.74, -4.06, 22.04]], "relaxed_positions_A": [[-5.51, -0.73, 6.76], [-5.51, -4.78, 7.01], [-3.68, -2.67, 7.88], [-5.51, -7.08, 8.94], [-3.68, -5.0, 9.49], [-5.51, -1.88, 9.91], [-3.67, -0.03, 11.85], [-3.67, -4.15, 12.18], [-5.51, -2.08, 12.81], [-3.67, -6.43, 13.96], [-5.51, -4.35, 14.6], [-3.67, -1.25, 14.92], [-3.69, -6.59, 16.91], [-5.51, -3.54, 17.28], [-3.7, -1.45, 17.87], [-5.6, -5.79, 18.99], [-3.67, -3.81, 19.95], [-5.56, -0.8, 19.92], [-1.84, -0.73, 6.76], [-1.84, -4.78, 7.01], [-7.35, -2.67, 7.88], [-1.84, -7.08, 8.94], [-7.35, -5.0, 9.49], [-1.84, -1.88, 9.91], [-7.34, -0.03, 11.85], [-7.34, -4.15, 12.18], [-1.84, -2.08, 12.81], [-7.34, -6.43, 13.96], [-1.84, -4.35, 14.6], [-7.34, -1.25, 14.92], [-7.37, -6.61, 16.94], [-1.85, -3.57, 17.36], [-7.38, -1.43, 17.8], [-1.78, -5.83, 19.23], [-7.32, -3.66, 19.76], [-1.88, -0.58, 19.76], [-0.38, -1.23, 31.59], [-6.15, -5.75, 31.66], [-4.61, -0.63, 31.36], [-6.05, -5.64, 29.34], [-4.54, -0.57, 29.25], [-6.72, -0.32, 29.08], [-4.36, -0.41, 27.06], [-6.53, -0.19, 26.89], [-6.86, -2.37, 26.72], [-6.37, -0.06, 24.68], [-6.71, -2.24, 24.54], [-5.22, -6.84, 24.43], [-6.63, -2.19, 22.41], [-6.92, -4.3, 22.31], [-7.21, -6.37, 22.09], [-5.89, -3.64, 31.59], [-2.48, -0.92, 31.66], [-2.78, -3.05, 31.36], [-2.37, -0.82, 29.34], [-2.71, -2.98, 29.25], [-4.89, -2.73, 29.08], [-2.53, -2.83, 27.06], [-4.69, -2.6, 26.89], [-5.02, -4.78, 26.72], [-4.51, -2.47, 24.67], [-4.88, -4.65, 24.55], [-1.55, -2.0, 24.43], [-4.83, -4.6, 22.41], [-5.08, -6.69, 22.24], [-3.49, -1.59, 22.01], [-4.05, -6.05, 31.59], [-7.99, -3.34, 31.66], [-8.28, -5.46, 31.36], [-7.88, -3.23, 29.34], [-8.21, -5.39, 29.25], [-3.05, -5.15, 29.08], [-8.03, -5.24, 27.06], [-2.85, -5.01, 26.89], [-1.35, 0.04, 26.72], [-2.69, -4.89, 24.69], [-3.04, -7.06, 24.54], [-7.06, -4.42, 24.47], [-2.94, -6.97, 22.38], [-1.38, -1.9, 22.27], [-1.68, -4.03, 22.08]], "largest_force_eV_per_A": 0.02}, "notes_on_the_results": {"warnings": ["TaSb₂ has few states at its Fermi level, which its faces, strain or doping can therefore move, and it's calculated without spin–orbit coupling."]}, "run_times": ["structure search with the learned potential PET-MAD and D3 (81 atoms): 109 s on 16 vCPUs (AMD EPYC).", "r²SCAN+rVV10 relaxation of a slab in our DFT code, 3 runs (36 to 81 atoms): 35 to 101 s each on 16 vCPUs (AMD EPYC, Intel Xeon).", "r²SCAN+rVV10 single point of a slab in our DFT code (81 atoms): 151 s on 60 vCPUs (AMD EPYC).", "r²SCAN+rVV10 single point of a slab in our DFT code, 2 runs (36 to 45 atoms): 138 to 167 s each on 16 vCPUs (Intel Xeon)."]}